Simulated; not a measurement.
{"series": "A free film of monoclinic (P2₁/c) Hf0.5Zr0.5O2 with (011) faces, 8 layers of cations thick, at its crystal's own lattice, with n × (H2O taken up) on each face of the cell", "what_changes": "the number n", "about": "These values are gathered from the members' own records, and the series may have further members that aren't given here. A pair of members is compared in the methods that have both. The methods disagree on it if two put it in opposite orders, each by more than any stated margin, and it's otherwise too close to tell if one is within that margin. Signs are counted likewise. A percentage is null where the mean size is within the margin. Agreement between methods doesn't show that they're right.", "quantities": [{"quantity": "the mean surface energy of its two faces, against free H2O at 0 K, in J/m²", "methods_and_checks": ["Single points, in VASP unless another code is named, on r²SCAN+rVV10 structures that the learned potential PET-MAD searched, at 0 K with static nuclei. One-shot HSE06 is HSE06's energy and levels on r²SCAN+rVV10's orbitals, without self-consistency. r²SCAN+rVV10's adsorption energies of water, with no vibrations, against 10 heats measured on oxides' powders: 39% off on average (our mark is 25%), and 10 are too large in size; the changes between them are 59% off (mark 50%), and 26 of 33 go the right way. This missed our marks. r²SCAN+rVV10's adsorption energies of water and ammonia, with no vibrations, against 6 from thermal desorption off single faces of TiO2 and MgO: 24% off on average (our mark is 25%), and 5 are too large in size; the changes between them are 40% off (mark 50%), and 6 of 6 go the right way. This met our marks. r²SCAN+rVV10's surface energies with water, against 7 measured on powders: 62% off on average (our mark is 25%), and 0 are too large in size; the changes between them are 92% off (mark 50%), and 13 of 17 go the right way. This missed our marks. A search with twice the effort, from another seed, found a lower form, by over 0.02 J/m², in 3 of 34 films with an ending or moved ions that keep their phase. The largest gain was 0.09 J/m², or 8% of their mean surface energy. The records give the forms so found, but a film with no such start may have missed as much."], "members": [{"member": "n = 1", "r²SCAN+rVV10": 0.895, "r²SCAN": 0.715, "PBEsol": 0.674, "LDA": 0.748, "one-shot HSE06": 0.632}, {"member": "n = 2", "r²SCAN+rVV10": 0.269, "r²SCAN": 0.15, "PBEsol": 0.156, "LDA": 0.077, "one-shot HSE06": 0.148}, {"member": "n = 3", "r²SCAN+rVV10": -0.188, "r²SCAN": -0.235, "PBEsol": -0.259, "LDA": -0.538, "one-shot HSE06": -0.137}, {"member": "n = 4", "note": "Some of its molecules are on no cation, and its levels depend on how those are turned, so they aren't compared.", "r²SCAN+rVV10": -0.531, "r²SCAN": -0.532, "PBEsol": -0.595, "LDA": -1.007, "one-shot HSE06": -0.384}, {"member": "n = 5", "note": "Some of its molecules are on no cation, and its levels depend on how those are turned, so they aren't compared.", "r²SCAN+rVV10": -0.844, "r²SCAN": -0.796, "PBEsol": -0.897, "LDA": -1.463, "one-shot HSE06": -0.59}], "agreement": {"margin": 0.02, "all methods": {"on_each_member's_sign": {"agree": 5, "disagree": 0}, "on_each_pair's_order": {"agree": 10, "disagree": 0}}, "r²SCAN against r²SCAN+rVV10": {"on_each_member's_sign": {"agree": 5, "disagree": 0}, "on_each_pair's_order": {"agree": 10, "disagree": 0}, "mean_difference": -0.0598, "mean_absolute_difference_as_percent_of_the_mean_size": 14.5, "mean_absolute_difference_in_changes_between_members_as_percent_of_their_mean_size": 13.4}, "PBEsol against r²SCAN+rVV10": {"on_each_member's_sign": {"agree": 5, "disagree": 0}, "on_each_pair's_order": {"agree": 10, "disagree": 0}, "mean_difference": -0.104, "mean_absolute_difference_as_percent_of_the_mean_size": 19.1, "mean_absolute_difference_in_changes_between_members_as_percent_of_their_mean_size": 9.0}, "LDA against r²SCAN+rVV10": {"on_each_member's_sign": {"agree": 5, "disagree": 0}, "on_each_pair's_order": {"agree": 10, "disagree": 0}, "mean_difference": -0.357, "mean_absolute_difference_as_percent_of_the_mean_size": 65.4, "mean_absolute_difference_in_changes_between_members_as_percent_of_their_mean_size": 28.7}, "one-shot HSE06 against r²SCAN+rVV10": {"on_each_member's_sign": {"agree": 5, "disagree": 0}, "on_each_pair's_order": {"agree": 10, "disagree": 0}, "mean_difference": 0.0136, "mean_absolute_difference_as_percent_of_the_mean_size": 30.7, "mean_absolute_difference_in_changes_between_members_as_percent_of_their_mean_size": 30.4}}}, {"quantity": "the film's energy over the compound's usual crystal, against free H2O at 0 K, in meV per cation", "methods_and_checks": ["Single points, in VASP unless another code is named, on r²SCAN+rVV10 structures that the learned potential PET-MAD searched, at 0 K with static nuclei. One-shot HSE06 is HSE06's energy and levels on r²SCAN+rVV10's orbitals, without self-consistency. r²SCAN+rVV10's adsorption energies of water, with no vibrations, against 10 heats measured on oxides' powders: 39% off on average (our mark is 25%), and 10 are too large in size; the changes between them are 59% off (mark 50%), and 26 of 33 go the right way. This missed our marks. r²SCAN+rVV10's adsorption energies of water and ammonia, with no vibrations, against 6 from thermal desorption off single faces of TiO2 and MgO: 24% off on average (our mark is 25%), and 5 are too large in size; the changes between them are 40% off (mark 50%), and 6 of 6 go the right way. This met our marks. r²SCAN+rVV10's surface energies with water, against 7 measured on powders: 62% off on average (our mark is 25%), and 0 are too large in size; the changes between them are 92% off (mark 50%), and 13 of 17 go the right way. This missed our marks. A search with twice the effort, from another seed, found a lower form, by over 0.02 J/m², in 3 of 34 films with an ending or moved ions that keep their phase. The largest gain was 0.09 J/m², or 8% of their mean surface energy. The records give the forms so found, but a film with no such start may have missed as much."], "members": [{"member": "n = 1", "r²SCAN+rVV10": 262.5, "r²SCAN": 209.6, "PBEsol": 197.8, "LDA": 219.5, "one-shot HSE06": 185.3}, {"member": "n = 2", "r²SCAN+rVV10": 79.0, "r²SCAN": 43.9, "PBEsol": 45.7, "LDA": 22.5, "one-shot HSE06": 43.3}, {"member": "n = 3", "r²SCAN+rVV10": -55.0, "r²SCAN": -69.0, "PBEsol": -76.0, "LDA": -157.8, "one-shot HSE06": -40.1}, {"member": "n = 4", "note": "Some of its molecules are on no cation, and its levels depend on how those are turned, so they aren't compared.", "r²SCAN+rVV10": -155.7, "r²SCAN": -155.9, "PBEsol": -174.4, "LDA": -295.3, "one-shot HSE06": -112.6}, {"member": "n = 5", "note": "Some of its molecules are on no cation, and its levels depend on how those are turned, so they aren't compared.", "r²SCAN+rVV10": -247.5, "r²SCAN": -233.4, "PBEsol": -263.0, "LDA": -429.2, "one-shot HSE06": -172.9}], "agreement": {"margin": 3.0, "all methods": {"on_each_member's_sign": {"agree": 5, "disagree": 0}, "on_each_pair's_order": {"agree": 10, "disagree": 0}}, "r²SCAN against r²SCAN+rVV10": {"on_each_member's_sign": {"agree": 5, "disagree": 0}, "on_each_pair's_order": {"agree": 10, "disagree": 0}, "mean_difference": -17.6, "mean_absolute_difference_as_percent_of_the_mean_size": 14.5, "mean_absolute_difference_in_changes_between_members_as_percent_of_their_mean_size": 13.5}, "PBEsol against r²SCAN+rVV10": {"on_each_member's_sign": {"agree": 5, "disagree": 0}, "on_each_pair's_order": {"agree": 10, "disagree": 0}, "mean_difference": -30.6, "mean_absolute_difference_as_percent_of_the_mean_size": 19.2, "mean_absolute_difference_in_changes_between_members_as_percent_of_their_mean_size": 9.0}, "LDA against r²SCAN+rVV10": {"on_each_member's_sign": {"agree": 5, "disagree": 0}, "on_each_pair's_order": {"agree": 10, "disagree": 0}, "mean_difference": -105.0, "mean_absolute_difference_as_percent_of_the_mean_size": 65.5, "mean_absolute_difference_in_changes_between_members_as_percent_of_their_mean_size": 28.7}, "one-shot HSE06 against r²SCAN+rVV10": {"on_each_member's_sign": {"agree": 5, "disagree": 0}, "on_each_pair's_order": {"agree": 10, "disagree": 0}, "mean_difference": 3.94, "mean_absolute_difference_as_percent_of_the_mean_size": 30.7, "mean_absolute_difference_in_changes_between_members_as_percent_of_their_mean_size": 30.5}}}, {"quantity": "the film's gap, in eV", "methods_and_checks": ["Single points, in VASP unless another code is named, on r²SCAN+rVV10 structures that the learned potential PET-MAD searched, at 0 K with static nuclei. One-shot HSE06 is HSE06's energy and levels on r²SCAN+rVV10's orbitals, without self-consistency. The crystals' ionisation energies in HSE06, one-shot or self-consistent, against 9 from photoemission on oxides and GaN: 7% off on average (our mark is 10%), and 3 are too large in size; the changes between them are 71% off (mark 50%), and 24 of 27 go the right way. This missed our marks. A search with twice the effort, from another seed, found a lower form, by over 0.02 J/m², in 3 of 34 films with an ending or moved ions that keep their phase. The largest gain was 0.09 J/m², or 8% of their mean surface energy. The records give the forms so found, but a film with no such start may have missed as much. With hydrogen on the faces, the levels depend on which of several nearly tied arrangements is lowest. In 33 of our first 94 watered films with several forms, those within 0.1 eV of each other differed by over 0.5 eV in the vacuum's step, and by up to 1.9 eV, or 30% of an ionisation energy. One-shot gaps are wider than self-consistent ones by 10% in TiO2, 32% in CeO2, and within 5% of them in our other compounds that had both."], "members": [{"member": "n = 1", "r²SCAN+rVV10": 4.38, "one-shot HSE06": 5.59}, {"member": "n = 2", "r²SCAN+rVV10": 4.39, "one-shot HSE06": 5.58}, {"member": "n = 3", "r²SCAN+rVV10": 4.43, "one-shot HSE06": 5.63}, {"member": "n = 4", "note": "Some of its molecules are on no cation, and its levels depend on how those are turned, so they aren't compared."}, {"member": "n = 5", "note": "Some of its molecules are on no cation, and its levels depend on how those are turned, so they aren't compared."}], "agreement": {"margin": 0.05, "one-shot HSE06 against r²SCAN+rVV10": {"on_each_member's_sign": {"agree": 3, "disagree": 0}, "on_each_pair's_order": {"agree": 0, "disagree": 0, "too_close_to_tell": 3}, "mean_difference": 1.2, "mean_absolute_difference_as_percent_of_the_mean_size": 27.3, "mean_absolute_difference_in_changes_between_members_as_percent_of_their_mean_size": null}}}, {"quantity": "the crystal's ionisation energy through the film's faces, as their mean, in eV", "methods_and_checks": ["Single points, in VASP unless another code is named, on r²SCAN+rVV10 structures that the learned potential PET-MAD searched, at 0 K with static nuclei. One-shot HSE06 is HSE06's energy and levels on r²SCAN+rVV10's orbitals, without self-consistency. The crystals' ionisation energies in HSE06, one-shot or self-consistent, against 9 from photoemission on oxides and GaN: 7% off on average (our mark is 10%), and 3 are too large in size; the changes between them are 71% off (mark 50%), and 24 of 27 go the right way. This missed our marks. A search with twice the effort, from another seed, found a lower form, by over 0.02 J/m², in 3 of 34 films with an ending or moved ions that keep their phase. The largest gain was 0.09 J/m², or 8% of their mean surface energy. The records give the forms so found, but a film with no such start may have missed as much. With hydrogen on the faces, the levels depend on which of several nearly tied arrangements is lowest. In 33 of our first 94 watered films with several forms, those within 0.1 eV of each other differed by over 0.5 eV in the vacuum's step, and by up to 1.9 eV, or 30% of an ionisation energy. One-shot gaps are wider than self-consistent ones by 10% in TiO2, 32% in CeO2, and within 5% of them in our other compounds that had both."], "members": [{"member": "n = 1", "r²SCAN+rVV10": 6.17, "one-shot HSE06": 6.91}, {"member": "n = 2", "r²SCAN+rVV10": 6.77, "one-shot HSE06": 7.5}, {"member": "n = 3", "r²SCAN+rVV10": 5.94, "one-shot HSE06": 6.67}, {"member": "n = 4", "note": "Some of its molecules are on no cation, and its levels depend on how those are turned, so they aren't compared."}, {"member": "n = 5", "note": "Some of its molecules are on no cation, and its levels depend on how those are turned, so they aren't compared."}], "agreement": {"margin": 0.05, "one-shot HSE06 against r²SCAN+rVV10": {"on_each_member's_sign": {"agree": 3, "disagree": 0}, "on_each_pair's_order": {"agree": 3, "disagree": 0}, "mean_difference": 0.733, "mean_absolute_difference_as_percent_of_the_mean_size": 11.7, "mean_absolute_difference_in_changes_between_members_as_percent_of_their_mean_size": 1.2}}}, {"quantity": "the energy of the change from the bare film, against free H2O at 0 K, in eV for each (H2O taken up)", "methods_and_checks": ["Single points, in VASP unless another code is named, on r²SCAN+rVV10 structures that the learned potential PET-MAD searched, at 0 K with static nuclei. One-shot HSE06 is HSE06's energy and levels on r²SCAN+rVV10's orbitals, without self-consistency. r²SCAN+rVV10's adsorption energies of water, with no vibrations, against 10 heats measured on oxides' powders: 39% off on average (our mark is 25%), and 10 are too large in size; the changes between them are 59% off (mark 50%), and 26 of 33 go the right way. This missed our marks. r²SCAN+rVV10's adsorption energies of water and ammonia, with no vibrations, against 6 from thermal desorption off single faces of TiO2 and MgO: 24% off on average (our mark is 25%), and 5 are too large in size; the changes between them are 40% off (mark 50%), and 6 of 6 go the right way. This met our marks. r²SCAN+rVV10's surface energies with water, against 7 measured on powders: 62% off on average (our mark is 25%), and 0 are too large in size; the changes between them are 92% off (mark 50%), and 13 of 17 go the right way. This missed our marks. A search with twice the effort, from another seed, found a lower form, by over 0.02 J/m², in 3 of 34 films with an ending or moved ions that keep their phase. The largest gain was 0.09 J/m², or 8% of their mean surface energy. The records give the forms so found, but a film with no such start may have missed as much."], "members": [{"member": "n = 1", "r²SCAN+rVV10": -2.331, "r²SCAN": -2.233, "PBEsol": -2.075, "LDA": -2.367, "one-shot HSE06": -2.147}, {"member": "n = 2", "r²SCAN+rVV10": -1.899, "r²SCAN": -1.779, "PBEsol": -1.646, "LDA": -1.971, "one-shot HSE06": -1.642}, {"member": "n = 3", "r²SCAN+rVV10": -1.623, "r²SCAN": -1.487, "PBEsol": -1.422, "LDA": -1.795, "one-shot HSE06": -1.317}, {"member": "n = 4", "note": "Some of its molecules are on no cation, and its levels depend on how those are turned, so they aren't compared.", "r²SCAN+rVV10": -1.419, "r²SCAN": -1.289, "PBEsol": -1.263, "LDA": -1.621, "one-shot HSE06": -1.133}, {"member": "n = 5", "note": "Some of its molecules are on no cation, and its levels depend on how those are turned, so they aren't compared.", "r²SCAN+rVV10": -1.282, "r²SCAN": -1.155, "PBEsol": -1.152, "LDA": -1.511, "one-shot HSE06": -1.003}], "agreement": {"margin": 0.03, "all methods": {"on_each_member's_sign": {"agree": 5, "disagree": 0}, "on_each_pair's_order": {"agree": 10, "disagree": 0}}, "r²SCAN against r²SCAN+rVV10": {"on_each_member's_sign": {"agree": 5, "disagree": 0}, "on_each_pair's_order": {"agree": 10, "disagree": 0}, "mean_difference": 0.122, "mean_absolute_difference_as_percent_of_the_mean_size": 7.1, "mean_absolute_difference_in_changes_between_members_as_percent_of_their_mean_size": 3.3}, "PBEsol against r²SCAN+rVV10": {"on_each_member's_sign": {"agree": 5, "disagree": 0}, "on_each_pair's_order": {"agree": 10, "disagree": 0}, "mean_difference": 0.199, "mean_absolute_difference_as_percent_of_the_mean_size": 11.6, "mean_absolute_difference_in_changes_between_members_as_percent_of_their_mean_size": 13.5}, "LDA against r²SCAN+rVV10": {"on_each_member's_sign": {"agree": 5, "disagree": 0}, "on_each_pair's_order": {"agree": 10, "disagree": 0}, "mean_difference": -0.142, "mean_absolute_difference_as_percent_of_the_mean_size": 8.3, "mean_absolute_difference_in_changes_between_members_as_percent_of_their_mean_size": 20.0}, "one-shot HSE06 against r²SCAN+rVV10": {"on_each_member's_sign": {"agree": 5, "disagree": 0}, "on_each_pair's_order": {"agree": 10, "disagree": 0}, "mean_difference": 0.262, "mean_absolute_difference_as_percent_of_the_mean_size": 15.3, "mean_absolute_difference_in_changes_between_members_as_percent_of_their_mean_size": 10.6}}}, {"quantity": "the mean surface stress, in N/m", "methods_and_checks": ["Single points, in VASP unless another code is named, on r²SCAN+rVV10 structures that the learned potential PET-MAD searched, at 0 K with static nuclei. One-shot HSE06 is HSE06's energy and levels on r²SCAN+rVV10's orbitals, without self-consistency. It hasn't been checked against measurements. A search with twice the effort, from another seed, found a lower form, by over 0.02 J/m², in 3 of 34 films with an ending or moved ions that keep their phase. The largest gain was 0.09 J/m², or 8% of their mean surface energy. The records give the forms so found, but a film with no such start may have missed as much."], "members": [{"member": "n = 1", "r²SCAN+rVV10": -0.03}, {"member": "n = 2", "r²SCAN+rVV10": -0.69}, {"member": "n = 3", "r²SCAN+rVV10": 0.07}, {"member": "n = 4", "note": "Some of its molecules are on no cation, and its levels depend on how those are turned, so they aren't compared.", "r²SCAN+rVV10": 0.13}, {"member": "n = 5", "note": "Some of its molecules are on no cation, and its levels depend on how those are turned, so they aren't compared.", "r²SCAN+rVV10": -0.56}]}]}